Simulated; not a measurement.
{"material": "amorphous SiO₂/largely crystalline HfO₂ with an oxide layer of 75% Y and 25% Li", "family": "dipole layers between amorphous silica and largely crystalline hafnia", "design": {"dopant": "Li", "codopant": "Y", "share": 75}, "added_cations_1e14_per_cm2": {"Li": 1.81, "Y": 5.44}, "method": "Learned potentials made this structure. NEP89 quenched the two films, and PET-MAD relaxed them, and then, with every mass set to 25 u, melted the middle of the stack at 5000 K, held it at 3200 K for 4.5 ps, cooled it to 1400 K in 9 ps and then to 100 K, and relaxed it. r²SCAN at 500 eV (PAW, Γ point, dipole correction) then relaxed it for up to 12 steps, towards 0.12 eV/Å. Atoms tagged 0 stayed where the potentials put them, and those tagged 2 moved as one body. The undoped stacks' and crystalline oxides' values were calculated beforehand in the DFT code, with the same PAW files. A threshold shift is the vacuum step of a blank, which is the same stack with a layer of HfO₂, less this stack's.", "check_against_measurements": "This method missed its check: for six elements, differences between mean shifts were 0.32 V off, where 0.25 was allowed and predicting no change gives 0.44. That supports a large change's direction, and not its size. The other quantities are unchecked. No measured shift was compared for Li. Measured with Y alone, in other stacks: −0.14 V for 0.1 nm of its oxide, and −0.22 V for 0.7 nm (Zheng et al., IEEE Transactions on Electron Devices, 2022).", "limits": "There is no silicon channel, gate metal or fixed charge, and the layer was put at the interface by hand. The potentials have no explicit long-range electrostatics. PET-MAD's energies favour large dipoles more than r²SCAN's do, so it probably exaggerates differences between layers. The slab's free faces can set its gap. The melt's height is fixed by an assumed volume for each oxide, which the added thickness mostly repeats.", "note": "This is one small glass. Its step scatters from glass to glass by 0.6 to 1.2 V, depending on the layer, so only the mean of many is a prediction. A state's shares are as the DFT code divides it among the atoms, and another division would give other shares.", "zero_of_the_shifts": "The blank only adds HfO₂ to HfO₂, which should shift nothing, yet its vacuum step lies 0.26 ± 0.05 V from that of the stack with no layer, for an unknown cause. So the zero of these shifts is unsure by about that much, and those from the blank were mostly more negative than the measured ones.", "threshold_shift_of_all_cells_V": {"mean": -0.529, "standard_error": 0.073, "cells": 128, "mean_from_the_stack_with_no_layer": -0.265}, "r2SCAN": {"vacuum_step_hafnia_less_silica_eV": 0.099, "slab_gap_eV": 3.394, "highest_filled_state_shares": {"Si": 0.0, "O": 0.94, "Hf": 0.06, "Y": 0.0, "Li": 0.0}, "lowest_empty_state_shares": {"Si": 0.0, "O": 0.42, "Hf": 0.58, "Y": 0.0, "Li": 0.0}, "threshold_shift_V": -1.26, "largest_force_left_eV_per_angstrom": 0.116, "dopants": {"Li": {"effective_coordination_number": 2.75, "oxygen_bond_angstrom": 1.916, "share_of_its_oxygens_on_Si": 0.83, "share_of_its_oxygens_on_Hf": 0.17}, "Y": {"effective_coordination_number": 5.64, "oxygen_bond_angstrom": 2.286, "share_of_its_oxygens_on_Si": 0.41, "share_of_its_oxygens_on_Hf": 0.62}}, "Si_O_Si_bridges": 43, "oxygens_on_one_Si": 10, "O_O_bonds": 0}, "structure_from_the_learned_potentials": {"cell_angstrom": [10.5, 10.5, 29.0], "elements": "Si Si O O Si O Si O Si Si O O O O O O Si O O Si O O Si O O O O O Si O O O O Si O O Si Si O O Si O Si Si O O Si Si O O O O O O Si O O O O O O O Si O O Si O Si Si O O Si O O O O O O Hf O Hf O O O Hf O O O O O O O Hf O O Hf O O O Hf O Hf Hf Hf Hf O Hf O Hf Hf O Hf O O O O O Hf O O Hf Hf O O Hf Hf O O O O O O O O O Hf Hf O O O Hf O Hf Hf Y O O O Y O O Y Y O Y O O Li O O Li Y", "tags": "010100001110000111011110010011111110011000011100010101100011100111101110222111122111211111221222111121221221211221212112212121111211122211211112111111111111111111", "positions_angstrom": [[4.026, 0.804, 6.173], [8.036, 4.454, 11.211], [7.85, 9.579, 5.327], [6.66, 7.523, 10.055], [6.425, 9.243, 6.084], [7.815, 1.216, 8.54], [9.622, 6.257, 6.002], [5.628, 2.714, 8.82], [3.86, 8.225, 11.818], [2.163, 1.822, 11.085], [1.368, 3.061, 11.723], [0.784, 2.546, 5.482], [5.471, 4.987, 5.533], [0.204, 5.222, 5.302], [9.85, 6.064, 7.621], [3.649, 6.99, 10.724], [6.838, 1.976, 9.688], [1.982, 9.748, 9.395], [6.724, 6.075, 7.594], [6.811, 6.12, 9.241], [0.043, 4.327, 9.737], [3.327, 4.387, 10.075], [0.461, 4.302, 11.307], [9.876, 7.841, 5.655], [8.093, 5.905, 5.492], [4.507, 9.571, 11.187], [2.8, 4.302, 5.421], [1.184, 4.244, 7.494], [7.864, 9.645, 13.752], [6.143, 0.969, 10.736], [1.624, 6.287, 9.083], [2.107, 1.888, 9.443], [8.591, 3.006, 15.024], [4.667, 4.056, 9.123], [5.613, 5.178, 9.754], [3.598, 0.368, 7.706], [8.024, 10.09, 8.45], [2.599, 5.844, 10.348], [4.597, 7.661, 13.098], [4.524, 2.376, 6.017], [1.084, 0.961, 5.785], [5.212, 10.276, 5.7], [9.383, 9.387, 5.896], [7.751, 8.3, 11.05], [8.124, 5.392, 9.851], [5.1, 0.605, 13.337], [1.238, 4.073, 5.883], [2.177, 0.593, 8.495], [4.113, 4.438, 7.674], [1.426, 8.105, 14.514], [6.049, 7.687, 5.686], [2.3, 8.69, 12.032], [2.629, 0.649, 5.304], [8.337, 9.359, 9.858], [9.05, 1.496, 14.723], [6.734, 9.429, 7.687], [9.28, 9.691, 7.502], [1.032, 0.646, 7.373], [7.745, 2.989, 10.549], [9.52, 4.396, 12.034], [8.694, 7.222, 11.745], [10.432, 10.447, 5.203], [4.257, 4.004, 6.116], [3.716, 1.66, 11.448], [7.993, 0.774, 13.71], [1.435, 9.549, 10.932], [0.146, 8.657, 10.844], [0.467, 5.274, 8.514], [4.924, 0.557, 11.76], [7.188, 9.189, 12.302], [9.383, 9.053, 13.941], [6.55, 6.152, 6.0], [5.441, 9.745, 22.985], [7.907, 8.326, 21.642], [2.892, 9.869, 23.098], [1.262, 9.904, 19.361], [1.012, 4.703, 17.127], [0.124, 1.186, 21.031], [2.24, 2.968, 17.189], [10.414, 9.896, 23.141], [9.743, 1.322, 22.788], [6.613, 6.482, 19.537], [0.088, 8.242, 21.044], [3.702, 4.192, 17.778], [9.51, 4.659, 22.655], [8.958, 8.087, 17.279], [8.877, 0.656, 16.19], [1.143, 6.516, 19.36], [8.43, 5.065, 16.657], [0.202, 4.654, 21.016], [3.003, 6.526, 23.026], [7.931, 4.474, 21.471], [5.305, 1.137, 18.943], [0.507, 2.985, 22.934], [8.376, 6.352, 23.116], [6.663, 9.93, 21.415], [5.98, 5.965, 14.858], [2.892, 10.433, 15.682], [5.405, 4.779, 21.091], [1.342, 6.649, 15.812], [5.471, 1.27, 21.179], [5.011, 8.178, 18.9], [4.146, 8.208, 22.536], [1.836, 2.981, 21.409], [7.71, 9.808, 17.253], [2.659, 8.235, 21.122], [1.548, 9.932, 21.492], [6.949, 9.236, 15.067], [4.198, 1.022, 22.789], [10.421, 1.238, 18.909], [3.968, 6.575, 19.226], [9.568, 8.001, 22.693], [0.316, 6.412, 22.997], [5.388, 8.289, 20.949], [2.736, 4.773, 21.181], [9.35, 2.927, 18.569], [5.724, 1.712, 23.797], [5.017, 4.924, 19.11], [9.236, 10.136, 18.699], [8.594, 2.932, 23.497], [6.872, 6.3, 21.598], [0.04, 4.738, 18.898], [7.982, 0.842, 22.067], [1.409, 2.97, 19.305], [4.266, 4.909, 22.69], [7.7, 6.517, 17.761], [6.408, 8.121, 17.36], [1.112, 8.385, 17.149], [10.358, 5.999, 14.543], [3.422, 2.986, 22.859], [6.268, 0.831, 17.133], [9.224, 6.306, 19.076], [4.038, 9.965, 19.255], [5.495, 6.738, 22.972], [2.676, 1.117, 21.267], [1.63, 6.436, 21.427], [4.666, 4.679, 15.904], [6.655, 10.036, 19.331], [5.954, 4.265, 23.476], [5.986, 5.276, 17.391], [2.695, 10.023, 17.701], [3.9, 8.499, 17.182], [10.437, 8.17, 18.803], [6.783, 2.779, 22.557], [8.319, 5.05, 14.412], [3.656, 1.466, 17.767], [1.442, 5.625, 11.553], [6.057, 2.988, 18.933], [4.642, 1.332, 15.316], [5.886, 3.14, 15.597], [1.08, 1.12, 17.281], [7.509, 3.044, 17.098], [0.084, 7.521, 12.832], [1.308, 0.532, 11.556], [4.989, 7.916, 15.272], [0.074, 1.331, 14.304], [3.242, 6.162, 15.531], [5.718, 6.052, 12.939], [3.222, 3.117, 15.462], [7.096, 4.873, 12.424], [10.141, 8.521, 9.118], [0.717, 10.054, 15.246]]}, "structure_after_r2SCAN": {"cell_angstrom": [10.5, 10.5, 29.0], "elements": "Si Si O O Si O Si O Si Si O O O O O O Si O O Si O O Si O O O O O Si O O O O Si O O Si Si O O Si O Si Si O O Si Si O O O O O O Si O O O O O O O Si O O Si O Si Si O O Si O O O O O O Hf O Hf O O O Hf O O O O O O O Hf O O Hf O O O Hf O Hf Hf Hf Hf O Hf O Hf Hf O Hf O O O O O Hf O O Hf Hf O O Hf Hf O O O O O O O O O Hf Hf O O O Hf O Hf Hf Y O O O Y O O Y Y O Y O O Li O O Li Y", "tags": "010100001110000111011110010011111110011000011100010101100011100111101110222111122111211111221222111121221221211221212112212121111211122211211112111111111111111111", "positions_angstrom": [[4.026, 0.804, 6.173], [8.087, 4.428, 11.152], [7.85, 9.579, 5.327], [6.671, 7.489, 10.003], [6.425, 9.243, 6.084], [7.815, 1.216, 8.54], [9.622, 6.257, 6.002], [5.628, 2.714, 8.82], [3.919, 8.195, 11.621], [2.247, 1.824, 11.09], [1.428, 3.051, 11.727], [0.784, 2.546, 5.482], [5.471, 4.987, 5.533], [0.204, 5.222, 5.302], [9.85, 6.064, 7.621], [3.701, 6.973, 10.528], [6.851, 1.976, 9.669], [1.943, 9.738, 9.356], [6.724, 6.075, 7.594], [6.824, 6.078, 9.224], [0.085, 4.304, 9.733], [3.325, 4.363, 10.049], [0.516, 4.281, 11.298], [9.876, 7.841, 5.655], [8.093, 5.905, 5.492], [4.489, 9.569, 10.972], [2.8, 4.302, 5.421], [1.184, 4.244, 7.494], [7.88, 9.633, 13.604], [6.199, 0.928, 10.69], [1.619, 6.295, 9.054], [2.109, 1.876, 9.452], [8.549, 2.985, 14.838], [4.672, 4.043, 9.118], [5.632, 5.144, 9.756], [3.598, 0.368, 7.706], [8.024, 10.09, 8.45], [2.619, 5.831, 10.283], [4.692, 7.621, 12.868], [4.524, 2.376, 6.017], [1.084, 0.961, 5.785], [5.212, 10.276, 5.7], [9.383, 9.387, 5.896], [7.782, 8.241, 10.978], [8.153, 5.342, 9.778], [5.098, 0.394, 13.217], [1.238, 4.073, 5.883], [2.177, 0.593, 8.495], [4.113, 4.438, 7.674], [1.457, 8.075, 14.336], [6.049, 7.687, 5.686], [2.35, 8.581, 11.893], [2.629, 0.649, 5.304], [8.358, 9.325, 9.819], [9.027, 1.488, 14.538], [6.734, 9.429, 7.687], [9.28, 9.691, 7.502], [1.032, 0.646, 7.373], [7.798, 2.958, 10.516], [9.561, 4.377, 11.998], [8.733, 7.151, 11.628], [10.432, 10.447, 5.203], [4.257, 4.004, 6.116], [3.819, 1.698, 11.387], [8.0, 0.755, 13.497], [1.474, 9.549, 10.916], [0.114, 8.773, 10.858], [0.467, 5.274, 8.514], [4.951, 0.496, 11.65], [7.183, 9.119, 12.199], [9.394, 9.035, 13.786], [6.55, 6.152, 6.0], [5.332, 9.659, 22.678], [7.798, 8.24, 21.335], [2.782, 9.783, 22.791], [1.173, 9.851, 19.083], [0.976, 4.654, 16.838], [0.014, 1.127, 20.723], [2.165, 2.921, 16.886], [10.305, 9.81, 22.834], [9.634, 1.236, 22.481], [6.497, 6.412, 19.239], [-0.012, 8.154, 20.744], [3.659, 4.113, 17.464], [9.401, 4.574, 22.348], [8.875, 8.025, 17.027], [8.835, 0.628, 15.979], [1.046, 6.44, 19.032], [8.522, 4.991, 16.531], [0.087, 4.574, 20.692], [2.894, 6.44, 22.719], [7.822, 4.388, 21.164], [5.214, 1.047, 18.666], [0.397, 2.899, 22.628], [8.267, 6.266, 22.809], [6.554, 9.844, 21.108], [6.017, 5.959, 14.703], [2.842, 10.392, 15.425], [5.302, 4.692, 20.791], [1.389, 6.624, 15.64], [5.362, 1.184, 20.872], [4.913, 8.087, 18.61], [4.037, 8.122, 22.229], [1.727, 2.895, 21.102], [7.634, 9.746, 17.001], [2.55, 8.149, 20.815], [1.438, 9.846, 21.185], [6.971, 9.223, 14.908], [4.089, 0.936, 22.482], [10.335, 1.185, 18.607], [3.885, 6.471, 18.858], [9.459, 7.915, 22.386], [0.207, 6.326, 22.69], [5.276, 8.202, 20.648], [2.627, 4.687, 20.874], [9.243, 2.851, 18.309], [5.614, 1.626, 23.49], [4.949, 4.824, 18.817], [9.158, 10.071, 18.448], [8.484, 2.846, 23.19], [6.763, 6.214, 21.292], [-0.097, 4.68, 18.569], [7.873, 0.756, 21.76], [1.311, 2.909, 18.982], [4.156, 4.823, 22.383], [7.638, 6.453, 17.519], [6.315, 8.025, 17.076], [1.043, 8.357, 16.909], [10.397, 5.972, 14.394], [3.313, 2.9, 22.552], [6.195, 0.783, 16.866], [9.113, 6.275, 18.876], [3.947, 9.887, 18.982], [5.385, 6.652, 22.666], [2.567, 1.031, 20.96], [1.52, 6.35, 21.121], [4.651, 4.608, 15.629], [6.562, 9.936, 19.026], [5.845, 4.179, 23.17], [6.031, 5.06, 17.134], [2.614, 9.97, 17.45], [3.801, 8.44, 16.895], [10.344, 8.117, 18.542], [6.674, 2.693, 22.25], [8.372, 5.033, 14.285], [3.586, 1.415, 17.493], [1.488, 5.617, 11.513], [5.953, 2.891, 18.7], [4.576, 1.273, 15.12], [5.844, 3.073, 15.287], [1.017, 1.052, 16.99], [7.396, 3.014, 16.881], [0.114, 7.477, 12.72], [1.475, 0.504, 11.607], [4.969, 7.891, 15.06], [0.049, 1.347, 14.11], [3.27, 6.123, 15.269], [5.793, 6.049, 12.802], [3.168, 3.07, 15.172], [7.125, 4.846, 12.339], [10.197, 8.66, 9.105], [0.683, 10.044, 15.028]]}, "run_times": ["melt and quench of 2 cells with the learned potential PET-MAD, 64 runs (162 atoms): 1,920 to 5,790 s each on 4 vCPUs (AMD EPYC, Intel Xeon).", "r²SCAN relaxation, 128 runs (162 atoms): 92 to 1,271 s each on 16 vCPUs (AMD EPYC, Intel Xeon).", "HSE06 single point, 4 runs (162 atoms): 438 to 804 s each on 16 vCPUs (AMD EPYC, Intel Xeon)."]}